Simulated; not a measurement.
{"material": "amorphous In₇₅Sn₁₅Ga₁₀ oxide", "nominal_atomic_percent": {"Ga": 3.88, "In": 29.13, "O": 61.17, "Sn": 5.83}, "how_its_cells_were_made": "The learned potential PET-MAD-S 1.6 cooled 6 melts of about 103 atoms (starting temperature 3100 to 3400 K) at 69 to 220 K/ps, with its pressure corrected to DFT's, to 45% of their starting temperature, and then to 300 K in a few ps. VASP, in r²SCAN+rVV10 without spin, then relaxed each glass's atoms and volume at 0 K. Springs kept the hot anions from pairing. So fast a quench leaves more disorder than a real glass has, and the composition may really crystallise or unmix.", "cell": "Number 4 of 6. One cell's values scatter about the glass's.", "atoms_in_the_cell": {"Ga": 4, "In": 30, "O": 63, "Sn": 6}, "structure": {"method": "A learned potential's quench, last relaxed in r²SCAN+rVV10 by our DFT code.", "cubic_cell_side_angstrom": 11.075, "positions_angstrom": {"Ga": [[7.71, 2.59, 10.32], [5.18, 1.76, 7.93], [1.87, 6.69, 1.85], [9.8, 6.65, 2.61]], "In": [[5.78, 0.87, 2.75], [6.3, 3.9, 1.67], [8.97, 4.11, 4.33], [0.33, 1.25, 3.86], [5.3, 8.73, 9.14], [0.01, 2.24, 9.9], [3.21, 3.61, 2.8], [2.55, 0.58, 8.87], [10.64, 10.98, 7.14], [4.17, 8.95, 2.11], [1.96, 8.53, 10.31], [8.11, 9.22, 3.51], [1.47, 5.26, 9.09], [7.68, 7.06, 6.71], [0.21, 3.83, 1.62], [7.34, 8.45, 0.33], [10.76, 9.26, 1.34], [9.03, 5.32, 10.62], [2.13, 0.35, 1.59], [5.61, 3.88, 5.06], [3.13, 3.03, 10.41], [2.48, 3.18, 6.62], [7.86, 10.99, 8.62], [3.0, 0.18, 5.31], [0.56, 9.19, 4.63], [8.41, 0.98, 5.09], [5.02, 5.38, 7.93], [3.27, 6.34, 4.91], [10.97, 5.9, 6.08], [4.56, 6.05, 0.02]], "O": [[7.08, 1.94, 1.12], [10.3, 10.91, 5.07], [3.84, 9.31, 5.84], [8.05, 7.33, 2.08], [1.64, 2.27, 2.46], [7.19, 4.31, 10.89], [3.7, 6.75, 6.97], [1.95, 1.25, 10.85], [8.96, 1.3, 7.19], [2.08, 9.36, 1.14], [5.07, 0.33, 4.69], [4.19, 3.87, 0.91], [5.61, 6.7, 9.4], [9.36, 9.61, 8.1], [6.08, 0.14, 7.46], [3.32, 4.22, 4.81], [7.08, 5.12, 7.27], [7.21, 4.67, 3.47], [9.68, 4.18, 6.3], [6.21, 8.43, 7.21], [4.36, 1.55, 9.57], [4.21, 11.02, 1.86], [7.92, 7.29, 4.69], [1.47, 5.0, 6.99], [7.38, 2.81, 5.58], [1.81, 10.61, 3.67], [10.81, 0.18, 1.97], [0.46, 0.49, 8.84], [8.64, 0.95, 10.3], [1.27, 7.6, 8.49], [1.55, 1.77, 5.43], [10.67, 6.01, 9.56], [10.03, 2.44, 0.71], [6.77, 9.85, 9.95], [9.7, 7.16, 7.12], [3.53, 1.11, 7.09], [6.85, 2.46, 8.63], [4.73, 3.46, 7.0], [0.15, 7.22, 1.52], [9.58, 5.05, 1.58], [5.36, 6.0, 4.92], [3.28, 9.44, 8.86], [1.1, 3.95, 10.8], [3.05, 7.45, 3.08], [9.25, 3.47, 9.28], [10.33, 5.67, 4.09], [8.65, 9.83, 1.26], [7.79, 0.34, 3.09], [3.58, 4.9, 9.43], [10.13, 8.56, 3.38], [9.61, 2.28, 3.69], [8.48, 7.31, 10.07], [11.02, 9.05, 10.37], [5.17, 2.82, 3.24], [1.69, 5.02, 2.54], [7.68, 10.09, 5.4], [1.43, 7.44, 5.48], [5.16, 8.25, 0.4], [2.58, 6.74, 0.13], [5.45, 5.87, 1.91], [1.81, 2.83, 8.6], [1.36, 9.95, 6.53], [5.92, 8.69, 3.36]], "Sn": [[5.77, 9.93, 5.91], [8.27, 3.35, 7.44], [10.12, 7.91, 8.98], [8.91, 0.84, 1.33], [2.52, 8.37, 7.1], [6.51, 6.67, 3.4]]}}, "density": {"method": "The volume that VASP's r²SCAN+rVV10 gave after the learned potential's quench.", "known_error": "It was 4% from the measured density (root mean square) in 45 oxide glasses and dense films.", "g_per_cm3": 6.65}, "thermal_conductivity": {"method": "Calculated by the harmonic theory of Allen and Feldman, in r²SCAN+rVV10 without spin, by our plane-wave PAW DFT code. That relaxed the cell's atoms again at its volume, to 0.003 eV/Å, and found its force constants by perturbation theory, at 500 eV and Γ. They were interpolated to 4×4×4 wavevectors, with the long-ranged forces of the Born charges. A mode's diffusivity sums its couplings to the others by the heat flux, and we gave that sum's delta function a Gaussian's standard deviation of 0.99 meV, which is four spacings of the lower half of the modes. The modes have Bose–Einstein statistics, and the structure is frozen at every temperature. Anharmonicity, the long free paths of sound waves, any electrons' heat and a film's interfaces are left out.", "known_error": "It usually reads low, and it failed its check on films. For about 55 bulk oxide glasses at room temperature, it gave a median 0.8 of the measured value, and 0.65 to 1.1 for eight in ten. About a quarter of those were measured as diffusivities, which we multiplied by our own heat capacities. For 19 oxide and nitride films the median was 0.8 too, but that range was 0.5 to 1.6, and it predicted the changes between one laboratory's films no better than assuming none. In–Zn and In–Ga–Zn oxides read 0.45 to 0.75, and no oxide of Hf or Zr could be checked. Other temperatures are nearly unchecked, and the cold values can be much lower still, as Si₃N₄'s was at 100 K.", "at_300_k_w_per_m_k": 0.785, "along_x_y_and_z_at_300_k_w_per_m_k": [0.79, 0.769, 0.794], "by_temperature_w_per_m_k": {"100 K": 0.444, "150 K": 0.58, "200 K": 0.675, "250 K": 0.74, "300 K": 0.785, "400 K": 0.839, "500 K": 0.868, "600 K": 0.885}}, "dielectric_response": {"method": "Perturbation theory in r²SCAN+rVV10 by our DFT code, on a shifted 2×2×2 mesh, with the ions' part from the harmonic modes at Γ. One soft mode can dominate that part in a cell.", "known_error": "These weren't themselves checked against measurements. In 356 oxide cells both constants were a median 2% above those of a method in VASP, whose static constant erred by about 25% against measured oxides. That one was 1.6 to 1.8 times too high for five of nine films with much La or Zr, and only 0.4 to 0.6 of the four highest measured constants, those of Nb₂O₅, SrTa₂O₆, LaLuO₃ and a bismuth borate.", "electronic_dielectric_constant": 4.36, "static_dielectric_constant": 16.6, "mean_born_charges_e": {"Ga": 3.03, "In": 3.26, "O": -2.13, "Sn": 4.05}}, "notes_on_the_results": {"remarks": ["4 of the 6 melts showed Bragg peaks at first, and ended amorphous only when cooled again, faster."]}, "run_times": ["r²SCAN+rVV10 relaxation, perturbation theory with a field and Allen–Feldman sums in our DFT code (103 atoms): 841 s on 16 vCPUs (AMD EPYC)."]}